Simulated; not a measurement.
{"material": "amorphous SiO₂/largely crystalline HfO₂ with an oxide layer of 75% Ti and 25% Yb", "family": "dipole layers between amorphous silica and largely crystalline hafnia", "design": {"dopant": "Ti", "codopant": "Yb", "share": 25}, "added_cations_1e14_per_cm2": {"Ti": 5.44, "Yb": 1.81}, "method": "Learned potentials made this structure. NEP89 quenched the two films, and PET-MAD relaxed them, and then, with every mass set to 25 u, melted the middle of the stack at 5000 K, held it at 3200 K for 4.5 ps, cooled it to 1400 K in 9 ps and then to 100 K, and relaxed it. r²SCAN in VASP at 420 eV (PAW, Γ point, dipole correction) then relaxed it for up to 12 steps, towards 0.12 eV/Å. Atoms tagged 0 stayed where the potentials put them, and those tagged 2 moved as one body. A threshold shift is the vacuum step of a blank, which is the same stack with a layer of HfO₂, less this stack's. The learned potential is poor for open 4f shells, so it melted Lu in place of Yb, and only the DFT relaxation tells the two apart. There Yb is trivalent, with its 4f electrons held in the core, so their levels are left out of the gap. Our DFT code has no PAW file of Eu, Gd or Yb with 4f in the core, so VASP calculated these cells. The undoped ones are our DFT code's.", "check_against_measurements": "This method missed its check: for six elements, differences between mean shifts were 0.32 V off, where 0.25 was allowed and predicting no change gives 0.44. That supports a large change's direction, and not its size. The other quantities are unchecked. Measured with Ti alone, in other stacks: about +0.25 V for 1 nm of its oxide (Maeng et al., Applied Physics Letters 96, 082905, 2010). No measured shift was compared for Yb.", "limits": "There is no silicon channel, gate metal or fixed charge, and the layer was put at the interface by hand. The potentials have no explicit long-range electrostatics. PET-MAD's energies favour large dipoles more than r²SCAN's do, so it probably exaggerates differences between layers. The slab's free faces can set its gap. The melt's height is fixed by an assumed volume for each oxide, which the added thickness mostly repeats.", "note": "This is one small glass. Its step scatters from glass to glass by 0.6 to 1.2 V, depending on the layer, so only the mean of many is a prediction. A state's shares are of its weight inside VASP's PAW spheres, and another division would give other shares.", "zero_of_the_shifts": "The blank only adds HfO₂ to HfO₂, which should shift nothing, yet its vacuum step lies 0.26 ± 0.05 V from that of the stack with no layer, for an unknown cause. So the zero of these shifts is unsure by about that much, and those from the blank were mostly more negative than the measured ones. This layer's mean shift is negative from the blank and positive from the stack with no layer, so the calculation doesn't show which way it moves a threshold.", "threshold_shift_of_all_cells_V": {"mean": -0.087, "standard_error": 0.07, "cells": 126, "mean_from_the_stack_with_no_layer": 0.182}, "r2SCAN": {"vacuum_step_hafnia_less_silica_eV": -0.784, "slab_gap_eV": 3.101, "highest_filled_state_shares": {"Si": 0.01, "O": 0.96, "Hf": 0.01, "Ti": 0.02, "Yb": 0.0}, "lowest_empty_state_shares": {"Si": 0.0, "O": 0.08, "Hf": 0.04, "Ti": 0.88, "Yb": 0.01}, "threshold_shift_V": -0.832, "largest_force_left_eV_per_angstrom": 0.348, "dopants": {"Ti": {"effective_coordination_number": 4.47, "oxygen_bond_angstrom": 1.89, "share_of_its_oxygens_on_Si": 0.29, "share_of_its_oxygens_on_Hf": 0.67}, "Yb": {"effective_coordination_number": 6.14, "oxygen_bond_angstrom": 2.225, "share_of_its_oxygens_on_Si": 0.23, "share_of_its_oxygens_on_Hf": 0.62}}, "Si_O_Si_bridges": 41, "oxygens_on_one_Si": 13, "O_O_bonds": 0}, "structure_from_the_learned_potentials": {"cell_angstrom": [10.5, 10.5, 29.0], "elements": "Si O Si O O O O O O Si O O O O Si Si O Si O Si O O O O Si O Si Si O O Si O O Si Si Si O O O Si O Si O O O Si Si Si Si O O O O O O O O O O O Si Si O O Si O O Si O O O O Hf O O O O O O O O O O O Hf Hf Hf O Hf O O O O O Hf Hf O O Hf O Hf O O O Hf O O O O Hf Hf O O Hf O O O O Hf Hf O O Hf Hf O O Hf O O Hf O O O Hf Hf O O O Hf O Hf O Hf O O Ti Ti Ti O O Yb O O O O O O O Ti O Yb O O O Ti O Ti", "tags": "11101010110010101110000110000110000010011010110111100110111000100001110011112122211211121222111221212222121122212221211121121112211112211221222211111111111111111111111", "positions_angstrom": [[6.09, 2.861, 13.997], [10.409, 0.751, 10.256], [0.848, 0.372, 14.357], [9.895, 1.526, 6.209], [7.97, 4.554, 12.708], [2.95, 8.216, 5.486], [9.914, 6.306, 13.777], [3.954, 6.67, 8.911], [3.416, 2.118, 12.463], [9.867, 0.843, 11.798], [7.539, 0.433, 5.44], [5.524, 9.154, 5.411], [2.092, 6.219, 14.355], [8.316, 4.594, 7.852], [6.136, 9.907, 10.936], [4.426, 3.384, 8.734], [5.986, 2.17, 12.508], [7.216, 4.722, 8.982], [1.744, 2.494, 10.495], [0.412, 2.685, 6.751], [1.203, 8.597, 7.398], [1.874, 0.763, 8.376], [1.94, 2.366, 6.335], [6.93, 6.32, 9.205], [6.634, 7.048, 10.584], [10.326, 4.081, 6.187], [7.068, 9.426, 5.882], [8.041, 10.284, 8.481], [0.317, 2.795, 8.38], [5.501, 8.411, 10.164], [6.702, 5.517, 12.971], [9.375, 7.399, 7.432], [2.1, 6.208, 6.981], [9.219, 7.242, 5.814], [4.06, 9.236, 6.141], [2.875, 1.327, 7.186], [10.436, 4.288, 11.868], [3.12, 4.274, 8.406], [8.546, 5.795, 5.489], [8.887, 3.787, 11.623], [6.424, 9.538, 12.456], [1.636, 7.568, 6.208], [8.6, 8.41, 15.061], [5.764, 4.244, 8.381], [7.978, 4.063, 10.259], [4.711, 1.95, 11.526], [8.265, 1.59, 6.317], [4.081, 8.236, 9.148], [1.451, 7.588, 10.357], [4.637, 2.99, 10.289], [7.415, 10.226, 9.978], [0.289, 7.352, 5.282], [3.415, 0.221, 6.142], [1.249, 7.289, 11.905], [2.761, 8.578, 10.033], [9.588, 9.929, 8.145], [7.918, 7.684, 11.248], [4.946, 0.473, 10.802], [8.936, 2.173, 11.837], [7.849, 1.303, 7.896], [10.303, 8.498, 8.195], [2.657, 5.803, 8.455], [1.572, 6.158, 9.579], [7.112, 9.356, 7.514], [8.732, 4.411, 6.308], [4.313, 8.902, 7.692], [8.168, 8.371, 5.28], [0.944, 1.674, 9.39], [9.192, 10.024, 12.381], [0.103, 8.235, 9.752], [4.19, 2.051, 7.832], [7.878, 3.098, 5.815], [1.76, 7.893, 15.557], [9.31, 6.268, 18.233], [8.968, 3.847, 18.617], [3.936, 8.072, 18.694], [0.657, 4.325, 23.719], [0.185, 3.653, 16.589], [4.159, 4.326, 23.719], [0.658, 9.575, 23.719], [9.41, 1.916, 21.71], [3.675, 0.398, 19.788], [2.047, 9.26, 17.162], [7.658, 9.574, 23.719], [8.056, 8.559, 13.1], [4.83, 2.965, 17.075], [5.919, 7.463, 19.618], [4.16, 9.574, 23.719], [2.43, 7.091, 19.636], [5.909, 9.891, 21.899], [5.907, 1.918, 21.71], [9.41, 9.891, 21.899], [7.167, 6.778, 13.824], [7.45, 5.978, 19.955], [0.387, 4.953, 18.101], [2.408, 8.424, 23.29], [4.155, 7.134, 23.657], [3.932, 3.201, 18.868], [9.41, 3.174, 23.292], [7.737, 8.58, 19.946], [4.159, 5.759, 22.189], [7.661, 4.325, 23.72], [7.661, 7.132, 23.66], [4.16, 1.884, 23.666], [9.54, 7.591, 19.638], [2.408, 4.643, 21.901], [3.769, 7.645, 15.979], [0.907, 8.576, 19.525], [9.41, 4.638, 21.897], [5.909, 3.174, 23.293], [9.41, 8.423, 23.29], [5.914, 9.332, 18.394], [0.659, 7.132, 23.663], [4.16, 0.512, 22.194], [2.403, 7.17, 21.706], [4.21, 6.15, 20.136], [0.66, 1.884, 23.665], [0.237, 6.859, 16.287], [7.712, 10.117, 18.615], [0.584, 10.182, 18.212], [2.411, 1.922, 21.711], [1.494, 3.31, 14.176], [9.514, 2.219, 19.639], [2.409, 3.176, 23.294], [0.63, 6.033, 20.035], [6.716, 3.584, 17.572], [2.491, 2.145, 19.536], [5.91, 4.642, 21.901], [5.91, 7.167, 21.708], [3.964, 10.08, 18.014], [6.054, 6.451, 17.874], [5.028, 0.994, 17.201], [2.328, 5.967, 17.92], [7.66, 0.509, 22.192], [0.658, 5.761, 22.19], [7.85, 0.913, 20.064], [2.88, 3.366, 16.394], [7.659, 1.882, 23.661], [0.66, 0.511, 22.193], [0.55, 0.772, 19.994], [7.661, 5.758, 22.19], [9.412, 7.167, 21.708], [5.909, 8.424, 23.289], [2.41, 9.895, 21.902], [4.83, 2.618, 14.963], [1.513, 2.39, 15.845], [9.112, 6.704, 15.356], [0.975, 5.789, 12.904], [0.833, 3.37, 19.399], [4.595, 5.048, 16.249], [3.441, 4.391, 14.472], [9.36, 9.073, 18.094], [5.652, 4.492, 13.67], [8.241, 5.24, 16.251], [2.25, 0.919, 14.961], [2.492, 4.663, 12.328], [10.313, 1.159, 15.373], [9.237, 1.138, 17.919], [1.794, 2.988, 12.27], [7.468, 2.567, 14.718], [8.729, 2.794, 16.335], [0.674, 1.058, 12.806], [1.922, 1.249, 17.784], [0.921, 9.255, 14.381], [7.568, 5.174, 18.045], [5.903, 6.05, 11.619], [4.187, 6.454, 17.206]]}, "structure_after_r2SCAN": {"cell_angstrom": [10.5, 10.5, 29.0], "elements": "Si O Si O O O O O O Si O O O O Si Si O Si O Si O O O O Si O Si Si O O Si O O Si Si Si O O O Si O Si O O O Si Si Si Si O O O O O O O O O O O Si Si O O Si O O Si O O O O Hf O O O O O O O O O O O Hf Hf Hf O Hf O O O O O Hf Hf O O Hf O Hf O O O Hf O O O O Hf Hf O O Hf O O O O Hf Hf O O Hf Hf O O Hf O O Hf O O O Hf Hf O O O Hf O Hf O Hf O O Ti Ti Ti O O Yb O O O O O O O Ti O Yb O O O Ti O Ti", "tags": "11101010110010101110000110000110000010011010110111100110111000100001110011112122211211121222111221212222121122212221211121121112211112211221222211111111111111111111111", "positions_angstrom": [[5.826, 3.015, 14.059], [10.444, 0.79, 10.31], [0.861, 0.466, 14.477], [9.895, 1.526, 6.209], [7.84, 4.604, 12.735], [2.95, 8.216, 5.486], [9.678, 6.779, 13.532], [3.954, 6.67, 8.911], [3.258, 2.174, 12.443], [9.84, 0.944, 11.831], [7.539, 0.433, 5.44], [5.524, 9.154, 5.411], [1.807, 6.347, 14.385], [8.316, 4.594, 7.852], [6.098, 9.949, 10.928], [4.426, 3.384, 8.734], [5.788, 2.249, 12.613], [7.195, 4.775, 8.954], [1.686, 2.609, 10.486], [0.412, 2.685, 6.751], [1.203, 8.597, 7.398], [1.874, 0.763, 8.376], [1.94, 2.366, 6.335], [6.886, 6.373, 9.121], [6.616, 7.095, 10.513], [10.326, 4.081, 6.187], [7.068, 9.426, 5.882], [8.041, 10.284, 8.481], [0.317, 2.795, 8.38], [5.486, 8.451, 10.125], [6.578, 5.598, 12.939], [9.375, 7.399, 7.432], [2.1, 6.208, 6.981], [9.219, 7.242, 5.814], [4.06, 9.236, 6.141], [2.875, 1.327, 7.186], [10.308, 4.453, 11.87], [3.12, 4.274, 8.406], [8.546, 5.795, 5.489], [8.786, 3.883, 11.636], [6.438, 9.507, 12.404], [1.636, 7.568, 6.208], [8.398, 8.62, 14.994], [5.764, 4.244, 8.381], [7.908, 4.161, 10.271], [4.591, 1.985, 11.554], [8.265, 1.59, 6.317], [4.079, 8.239, 9.138], [1.461, 7.625, 10.337], [4.597, 3.006, 10.297], [7.364, 10.275, 9.956], [0.289, 7.352, 5.282], [3.415, 0.221, 6.142], [1.307, 7.396, 11.9], [2.758, 8.611, 9.998], [9.588, 9.929, 8.145], [7.932, 7.687, 11.146], [4.888, 0.505, 10.858], [8.891, 2.267, 11.804], [7.849, 1.303, 7.896], [10.303, 8.498, 8.195], [2.657, 5.803, 8.455], [1.574, 6.182, 9.578], [7.112, 9.356, 7.514], [8.732, 4.411, 6.308], [4.313, 8.902, 7.692], [8.168, 8.371, 5.28], [0.952, 1.699, 9.402], [9.155, 10.101, 12.316], [0.093, 8.24, 9.75], [4.19, 2.051, 7.832], [7.878, 3.098, 5.815], [1.449, 8.017, 15.667], [8.768, 6.91, 18.041], [8.601, 4.472, 18.572], [3.406, 8.761, 18.72], [0.157, 4.904, 23.553], [-0.204, 3.934, 16.526], [3.659, 4.905, 23.553], [0.158, 10.154, 23.553], [8.91, 2.495, 21.544], [3.346, 0.982, 19.797], [1.455, 9.512, 17.05], [7.159, 10.152, 23.552], [8.133, 8.58, 12.973], [4.505, 3.416, 17.172], [5.393, 8.091, 19.497], [3.66, 10.153, 23.553], [1.869, 7.714, 19.484], [5.409, 10.47, 21.733], [5.407, 2.497, 21.544], [8.91, 10.47, 21.732], [7.053, 6.873, 13.776], [7.018, 6.549, 19.863], [-0.126, 5.498, 17.902], [1.908, 9.003, 23.124], [3.655, 7.713, 23.491], [3.502, 3.725, 18.84], [8.91, 3.753, 23.126], [7.206, 9.18, 19.803], [3.659, 6.338, 22.023], [7.161, 4.904, 23.554], [7.161, 7.711, 23.494], [3.66, 2.463, 23.5], [9.001, 8.223, 19.483], [1.908, 5.222, 21.735], [3.438, 7.973, 15.959], [0.344, 9.146, 19.354], [8.91, 5.217, 21.731], [5.409, 3.753, 23.126], [8.91, 9.002, 23.124], [5.439, 9.743, 18.213], [0.159, 7.711, 23.497], [3.66, 1.091, 22.028], [1.903, 7.749, 21.539], [3.693, 6.719, 19.936], [0.16, 2.462, 23.499], [-0.114, 6.814, 16.182], [7.137, 10.744, 18.441], [0.068, 10.709, 17.851], [1.911, 2.5, 21.545], [1.235, 3.54, 14.146], [9.095, 2.736, 19.506], [1.909, 3.755, 23.128], [0.119, 6.576, 19.823], [6.326, 4.133, 17.62], [2.029, 2.658, 19.448], [5.41, 5.22, 21.735], [5.41, 7.746, 21.541], [3.547, 10.69, 18.016], [5.624, 6.989, 17.822], [4.965, 1.505, 17.468], [1.881, 6.564, 17.754], [7.16, 1.088, 22.026], [0.158, 6.34, 22.023], [7.382, 1.476, 19.924], [2.556, 3.696, 16.37], [7.159, 2.461, 23.495], [0.16, 1.09, 22.026], [0.079, 1.329, 19.771], [7.161, 6.337, 22.024], [8.912, 7.746, 21.541], [5.409, 9.003, 23.123], [1.91, 10.474, 21.736], [4.573, 2.908, 15.063], [1.2, 2.713, 15.817], [8.76, 6.888, 15.212], [0.778, 5.979, 12.899], [0.436, 3.872, 19.178], [4.246, 5.409, 16.252], [3.219, 4.644, 14.47], [8.794, 9.698, 17.961], [5.465, 4.64, 13.642], [7.845, 5.571, 16.174], [2.18, 1.229, 15.002], [2.376, 4.803, 12.345], [10.346, 1.009, 15.699], [8.709, 1.749, 17.778], [1.68, 3.136, 12.262], [7.204, 2.716, 14.774], [8.185, 3.423, 16.426], [0.534, 1.213, 12.954], [1.781, 1.524, 17.748], [0.933, 9.369, 14.326], [7.151, 5.781, 18.087], [5.858, 6.117, 11.549], [3.797, 6.802, 17.229]]}, "run_times": ["melt and quench of 2 cells with the learned potential PET-MAD, 64 runs (167 atoms): 2,597 to 5,814 s each on 4 vCPUs (AMD EPYC, Intel Xeon).", "r²SCAN relaxation in VASP, 128 runs (167 atoms): 1,083 to 16,173 s each on 16 vCPUs (AMD EPYC, Intel Xeon).", "HSE06 single point in VASP, 4 runs (167 atoms): 1,856 to 2,210 s each on 16 vCPUs (AMD EPYC, Intel Xeon)."]}